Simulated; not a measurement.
{"formula": "Ba2Mg2Sb2O", "space_group": "P6_3/mmc", "property": "relaxed structure and formation energy", "method": {"name": "r²SCAN+rVV10", "program": "dft"}, "notes": ["A learned potential took the relaxation's first steps, and DFT finished it. No distortion of lower symmetry was looked for, except any that an order of spins or orbitals brings, so the crystal may be unstable against one.", "The values with spin–orbit coupling rest on a further run, with no atom moved. All the others leave it out.", "The hull is built from a list of measured and predicted phases of these elements, in the same method. Most of those were relaxed by a learned potential and then loosely by DFT, which in a few left the potential's cell as it was.", "A label such as Ba1 counts that element's sites, in the structure's order.", "The formation energy is relative to bcc Ba, hcp Mg, rhombohedral Sb and O₂ molecules.", "Our list of phases has no other structure of this formula, so none was compared.", "Without spin–orbit coupling, a narrow gap in r²SCAN+rVV10 of a compound of Sb, Te, Hg or Tl can be too wide as well as too narrow.", "With spin–orbit coupling a gap in r²SCAN+rVV10 is usually too narrow, so it needn't be nearer the real one than the gap without."], "values": {"formation_energy_eV_per_atom": -1.618, "energy_above_hull_meV_per_atom": 78, "cohesive_energy_eV_per_atom": 3.98, "band_gap_eV": 1.18, "gap_is_direct": false, "least_direct_gap_eV": 1.68, "density_g_per_cm3": 4.89, "volume_Å3_per_atom": 28.28, "magnetic_order": "none", "formation_energy_with_spin_orbit_eV_per_atom": -1.618, "band_gap_with_spin_orbit_eV": 0.98, "least_direct_gap_with_spin_orbit_eV": 1.64, "dimensions_of_bonding": 3, "is_polar": false, "nearest_neighbours_Å": {"Mg–O": 1.96, "Ba–O": 2.76, "Mg–Sb": 2.87, "Ba–Sb": 3.55}, "neighbours": {"Ba1": "6 Sb at 3.55 Å and 6 Mg at 4.12 Å", "Ba2": "3 O at 2.76 Å [BaO₃ trigonal plane]", "Mg": "1 O at 1.96 Å, 3 Sb at 2.87 Å, 6 Ba (3 at 3.38 and 3 at 4.12 Å) and 1 Mg at 3.92 Å", "Sb": "3 Mg at 2.87 Å and 3 Ba at 3.55 Å [3 more Ba at 3.91 Å]", "O": "2 Mg at 1.96 Å (180° apart) and 3 Ba at 2.76 Å [OMg₂Ba₃ trigonal bipyramid]"}, "lowest_mixture_of_other_formulas": [{"formula": "Ba2MgSb2", "space_group": "Ibam", "share_of_atoms": 0.714, "formation_energy_eV_per_atom": -1.164, "structure_is_by_analogy": true}, {"formula": "MgO", "space_group": "Fm-3m", "share_of_atoms": 0.286, "formation_energy_eV_per_atom": -3.026, "structure_is_from": "the Materials Project"}], "energy_above_that_mixture_meV_per_atom": 78}, "structure": {"cell": {"a": 4.773, "c": 20.07}, "sites": [["Ba", "2a", 0, 0, 0], ["Ba", "2b", 0, 0, 0.25], ["Mg", "4f", "1/3", "2/3", 0.1523], ["Sb", "4f", "1/3", "2/3", 0.6116], ["O", "2c", "1/3", "2/3", 0.25]], "relaxed_in": "r²SCAN+rVV10", "before_relaxation": {"source": "a calculated one from the Open Quantum Materials Database", "space_group": "P6_3/mmc", "cell": {"a": 4.805, "c": 20.196}, "sites": [["Ba", "2a", 0, 0, 0], ["Ba", "2b", 0, 0, 0.25], ["Mg", "4f", "1/3", "2/3", 0.1521], ["Sb", "4f", "1/3", "2/3", 0.6104], ["O", "2c", "1/3", "2/3", 0.25]]}}, "notes_on_the_results": {"notes": ["Through its 3 O, Ba2 shares corners with 6 Ba (Ba–O–Ba 120°). That count leaves out Mg and Sb.", "No moments survive from a start with parallel spins.", "The band gap is indirect, from Γ to M. The least direct gap lies at M."], "on_the_method": {"known_error": "On compounds with a large volume per atom in our tests, it missed measured formation enthalpies by 0.06 eV per atom and volumes by 1.7% on average. Its competing phases and elements may have used any of our builds. Put on one zero, their energies agreed within 0.13 meV per atom in nine of ten, but about one magnetic run in fifty ended in another state."}}, "run_times": {"relaxation_and_ground_state": ["The learned potential PET-MAD, first guess at the structure, which DFT may not use (14 atoms): 12 s on 4 vCPUs (AMD EPYC).", "r²SCAN+rVV10 single point, 3 runs (14 atoms): from 6 s (16 k-points) to 17 s (128 k-points) on 4 vCPUs (AMD EPYC), summing to 40 s.", "r²SCAN+rVV10 relaxation (14 atoms, 50 k-points, 5 steps): 8 s on 16 vCPUs (AMD EPYC).", "r²SCAN+rVV10 single point with band energies (14 atoms, 50 k-points, bands at 30 k-points): 8 s on 16 vCPUs (AMD EPYC).", "r²SCAN+rVV10 single point with band energies (14 atoms, 50 k-points, bands at 19 k-points): 17 s on 4 vCPUs (AMD EPYC).", "r²SCAN+rVV10+SOC single point with band energies, 2 runs (14 atoms, 16 k-points): 9 s (with a search for the band edges over many further k-points) and 10 s (bands at 9 k-points) on 16 vCPUs (AMD EPYC).", "Together these used 14 vCPU-minutes."]}}